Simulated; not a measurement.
{"title": "CH₂F₂ breaking the Si–N back bond (to *NH) of (*N)₂(*NH)SiF, on β-Si₃N₄(0001) with 6.0 NH₂ and 6.0 NH per nm²", "sort": "cleavage of a back bond", "process": "chemical etching, by neutral molecules or atoms in a vacuum, with no ions, light or solvent", "equation": "(*N)₂(*NH)SiF + CH₂F₂(g) → (*N)₂SiF₂ + *NH(CH₂F)", "notation": "A star marks an atom that is bound to the rest of the solid, a dot a dangling bond, and (g) one molecule or atom in the gas.", "surface": "β-Si₃N₄(0001) with 6.0 NH₂ and 6.0 NH per nm². On the reacting Si atom, F took the place of NH₂.", "molecules": ["CH₂F₂, difluoromethane"], "series": [{"series": "A molecule breaks one of a surface atom's bonds (the proton's relay: none; the surface: β-Si₃N₄(0001) with 6.0 NH₂ and 6.0 NH per nm²; the site: 1; the bond: to *NH (a back bond); the atom's end groups: F; the atom's bonds to the solid: 3)", "what_changes": "the etchant", "here": "CH₂F₂"}, {"series": "A molecule breaks one of a surface atom's bonds (the etchant: CH₂F₂; the proton's relay: none; the atom's end groups: F; the atom's bonds to the solid: 3; the kind of bond: one to the solid)", "what_changes": "the surface and its site", "here": "β-Si₃N₄(0001) with 6.0 NH₂ and 6.0 NH per nm²; site 1; (*N)₂(*NH)SiF; bond to *NH (a back bond)"}, {"series": "A molecule breaks one of a surface atom's bonds (the etchant: CH₂F₂; the proton's relay: none; the surface: β-Si₃N₄(0001) with 6.0 NH₂ and 6.0 NH per nm²; the site: 1; the atom's end groups at first: F; the kind of bond: one to the solid; the earlier steps' gas: HF)", "what_changes": "the number of earlier steps on that atom", "here": "0, (*N)₂(*NH)SiF, bond to *NH (a back bond)"}], "method": {"slab": "The slab was cut from the bulk crystal, with five atomic planes. Its lowest layers are held at the bulk's places, and their cut bonds are capped with H. Its top was annealed with the learned potential PET-MAD-S 1.6, and r²SCAN+rVV10 then chose among several forms. For this record DFT relaxed all but the 60 held atoms of the slab's 157 (Si₄₅N₆₈H₄₃F), in a periodic cell of 13.16 by 13.16 Å at 120° (1.50 nm²) that is 25 Å high.", "dft": "Plane-wave PAW DFT, with a cutoff of 570 eV (around which the plane waves fade out), the Γ point alone, Gaussian smearing of 0.01 eV and a dipole correction. Each gas is one molecule in a box, at the same cutoff. Structures were converged on r²SCAN+rVV10's own forces, to 0.03 eV/Å unless a doubt says otherwise, by our optimiser, in which a learned potential only chooses the next point. Each energy is then a single point with a search for lower electronic states, magnetic ones included. The values in HSE06-D3(BJ), rev-vdW-DF2, RPBE and ωB97M-V are such single points on r²SCAN+rVV10's structures, and not those methods' own minima or saddles. RPBE has no dispersion term, so can put a state that dispersion binds, as it does a large adsorbed molecule, far too high.", "search": "Paths were searched with the potential PET-MAD (PET-MAD-S 1.6, learned from r²SCAN without spin), with D3(BJ) added. From 1 choice of reacting atoms it relaxed 172 poses with the bonds half made, tried to climb from 23 of them to saddles, and drove the bonds from 16 other starts, and found 4 paths, repeats included. One of the lowest paths was then tried in DFT. Each saddle has a negative curvature in DFT, and was followed down on both sides. A lower path, or another reaction altogether, may exist. Any barrier between the gas and the path's start wasn't searched for in DFT. Beside those counts, a second search from 36 new starts, with another learned potential, offered DFT no further path. The lowest product was also sought by a second search, from new starts.", "zero_point_terms": "They are harmonic, from the vibrations of 14 atoms at and around the reacting bonds, with all the others held.", "warnings": "The optimiser's points go through the program's interface for dynamics, which can warn of a trajectory's energy whenever the search jumps to an unrelated structure. A real change of electronic state at a given structure shows against its single point, and is then listed as a doubt."}, "known_errors": ["Where 17 saddles from the same search were set against experiments, mostly for small molecules on silicon and metals, r²SCAN+rVV10's energy from the gas was off by 0.38 eV on average (70% of their mean size), and too low in 16. Against seven measured activation energies of eliminations from silanes, halodisilanes and germanes in the gas, r²SCAN+rVV10 with zero-point terms was off by 0.18 eV on average (8%), and missed our mark on the changes between like reactions (0.28 eV off, or about 100% of their mean size). On those molecules ωB97M-V (7%) and CCSD(T) (5%) met our marks. The highest step of one atom's removal didn't predict the measured activation energies of eight whole etches of Si and SiO₂, and missed our mark. Three of those, all by halogens or their atoms, had a stage for which no path to a stable product was found, and the other five were off by 0.8 eV on average (about 80%).", "In a random 44 steps with a whole barrier, a harder search from another seed moved that by a mean 0.04 eV (3%), and lowered no highest saddle by over 0.05 eV, but in two it found only a barrier 0.3 or 0.5 eV (5 or 48%) higher. Of eight with a partial or stray path, it lowered one by 1.05 eV (75% of those barriers' mean). Of 11 with no barrier, it gave a saddle in one. ", "Energies are electronic ones, extrapolated to no smearing, with no zero-point, thermal or entropy terms and no spin–orbit coupling. They hold for this slab and coverage, and the slab's size wasn't varied for this case."], "doubts": ["The crystal's own narrow channels run straight through the slab, to its held back.", "Some of these results are doubtful; see the notes after them."], "reacting_bonds": {"mechanism_searched": "The reacting Si atom gains F, and the N atom from which it parts gains CH₂F.", "site_and_mechanism": "directly", "bonds_to_form": ["Si85–F161", "N99–C158"], "bonds_to_break": ["F161–C158", "Si85–N99"]}, "outcome": "Two saddles were found on the path.", "values": [{"quantity": "barrier", "definition": "The energy of saddle 1 less that of the adsorbed complex. It's the path's largest rise from a minimum to a later saddle. The path itself starts 0.04 eV above the latter, and no barrier between those two was calculated.", "eV": {"r²SCAN+rVV10": 3.84, "HSE06-D3(BJ)": 4.24, "rev-vdW-DF2": 3.83, "RPBE": 4.67, "ωB97M-V": 4.1}, "agreement": "The slab's 4 methods with dispersion span 0.41 eV, or 11% of r²SCAN+rVV10's value.", "zero_point_term_to_add_eV": {"r²SCAN+rVV10": -0.03}}, {"quantity": "saddle's energy from the gas", "definition": "The energy of saddle 1 less that of the reactants apart. It's negative where the saddle lies below the gas's level.", "eV": {"r²SCAN+rVV10": 3.54, "HSE06-D3(BJ)": 3.99, "rev-vdW-DF2": 3.58, "RPBE": 4.7, "ωB97M-V": 3.81}, "agreement": "The slab's 4 methods with dispersion agree on the sign, and span 0.45 eV, or 13% of r²SCAN+rVV10's value. RPBE, without dispersion, has the same sign as r²SCAN+rVV10.", "zero_point_term_to_add_eV": {"r²SCAN+rVV10": 0.0}}, {"quantity": "reverse barrier, with further reactions", "definition": "The energy of saddle 1 less that of the path's end. It's the largest such rise on the way back from the path's end. It isn't that of the equation as written, since other bonds have changed too (in the path's end, Si85–F162 and N140–C158 formed, and C158–F162 parted).", "eV": {"r²SCAN+rVV10": 1.85, "HSE06-D3(BJ)": 2.14, "rev-vdW-DF2": 1.79, "RPBE": 1.79, "ωB97M-V": 1.98}, "agreement": "The slab's 4 methods with dispersion span 0.35 eV, or 19% of r²SCAN+rVV10's value.", "zero_point_term_to_add_eV": {"r²SCAN+rVV10": -0.08}}, {"quantity": "largest rise", "definition": "Each method's own largest rise from one state to a later one, between the reactants and the products, among the states that it calculated. In r²SCAN+rVV10 it's from the adsorbed complex to saddle 1.", "eV": {"r²SCAN+rVV10": 3.84, "HSE06-D3(BJ)": 4.24, "rev-vdW-DF2": 3.83, "RPBE": 4.7, "ωB97M-V": 4.1}, "agreement": "The slab's 4 methods with dispersion span 0.41 eV, or 11% of r²SCAN+rVV10's value.", "zero_point_term_to_add_eV": {"r²SCAN+rVV10": -0.03}}, {"quantity": "adsorption energy", "definition": "The energy of the adsorbed complex less that of the reactants apart. It's negative where the gas binds, before it reacts. Only places near the reacting sites were searched.", "eV": {"r²SCAN+rVV10": -0.29, "HSE06-D3(BJ)": -0.25, "rev-vdW-DF2": -0.24, "RPBE": 0.03, "ωB97M-V": -0.29}, "agreement": "The slab's 4 methods with dispersion agree on the sign, and span 0.05 eV, or 17% of r²SCAN+rVV10's value.", "zero_point_term_to_add_eV": {"r²SCAN+rVV10": 0.03}}, {"quantity": "reaction energy, with further reactions", "definition": "The energy of the path's end less that of the reactants apart. It's negative where the step releases energy. The product is the minimum in which this path ends, and may not be the lowest. It isn't that of the equation as written, since other bonds have changed too (in the path's end, Si85–F162 and N140–C158 formed, and C158–F162 parted).", "eV": {"r²SCAN+rVV10": 1.69, "HSE06-D3(BJ)": 1.85, "rev-vdW-DF2": 1.79, "RPBE": 2.91, "ωB97M-V": 1.84}, "agreement": "The slab's 4 methods with dispersion agree on the sign, and span 0.16 eV, or 9% of r²SCAN+rVV10's value. RPBE, without dispersion, has the same sign as r²SCAN+rVV10.", "zero_point_term_to_add_eV": {"r²SCAN+rVV10": 0.09}}, {"quantity": "reaction energy to the lowest product found", "definition": "The same equation's energy, to the lowest product of a separate search over sites and conformers, which a learned potential proposed and DFT relaxed. No path to that product was calculated. This case's series take this value. Its route or site: directly. In it Si85 is bonded to F161, F157, N94, N79 and N100; N99 is bonded to H132, C158 and Si72; C158 is bonded to H160, H159, N99 and F162; F161 is bonded to Si85. The lowest product also has Si85–N100 formed, which its energy includes.", "eV": {"r²SCAN+rVV10": 1.83, "HSE06-D3(BJ)": 2.02, "rev-vdW-DF2": 1.92, "RPBE": 2.97, "ωB97M-V": 1.93}, "agreement": "The slab's 4 methods with dispersion agree on the sign, and span 0.19 eV, or 10% of r²SCAN+rVV10's value. RPBE, without dispersion, has the same sign as r²SCAN+rVV10."}], "rate_constants": {"about": "log₁₀ of rates in s⁻¹ over one saddle at one site, by harmonic transition-state theory. Each takes its method's energies, and r²SCAN+rVV10's quantum vibrations of the atoms that the zero-point terms cover, with those under 50 cm⁻¹ raised to that. The spread is that of the methods with dispersion. It isn't the whole error, since tunnelling, other paths, anharmonic motion and the other atoms' entropy are left out. None is given where a barrier is too low for the theory, or from a molecule that the method binds by under 3kT. They haven't been checked against measurements, and aren't rates of growth or etching.", "tables": [{"of": "From the gas over saddle 1. It's for a free site and an ideal gas at 1 Torr, and holds while adsorbed molecules mostly desorb again. None is given where they would mostly fill the site.", "rates": [{"celsius": 25, "log10_per_second": {"r²SCAN+rVV10": -60.0, "HSE06-D3(BJ)": -67.5, "rev-vdW-DF2": -60.7, "RPBE": -79.6, "ωB97M-V": -64.6}, "spread_in_decades": 7.5}, {"celsius": 250, "log10_per_second": {"r²SCAN+rVV10": -34.1, "HSE06-D3(BJ)": -38.4, "rev-vdW-DF2": -34.5, "RPBE": -45.3, "ωB97M-V": -36.7}, "spread_in_decades": 4.3}, {"celsius": 600, "log10_per_second": {"r²SCAN+rVV10": -20.1, "HSE06-D3(BJ)": -22.7, "rev-vdW-DF2": -20.3, "RPBE": -26.8, "ωB97M-V": -21.7}, "spread_in_decades": 2.6}]}, {"of": "From the adsorbed complex over saddle 1. The molecule can desorb instead, so this doesn't rank gases by how readily they react.", "rates": [{"celsius": 25, "log10_per_second": {"r²SCAN+rVV10": -54.1, "HSE06-D3(BJ)": -60.8, "rev-vdW-DF2": -53.9, "RPBE": null, "ωB97M-V": -58.5}, "spread_in_decades": 6.9}, {"celsius": 250, "log10_per_second": {"r²SCAN+rVV10": -26.5, "HSE06-D3(BJ)": -30.4, "rev-vdW-DF2": -26.5, "RPBE": null, "ωB97M-V": -29.1}, "spread_in_decades": 3.9}, {"celsius": 600, "log10_per_second": {"r²SCAN+rVV10": -11.8, "HSE06-D3(BJ)": null, "rev-vdW-DF2": null, "RPBE": null, "ωB97M-V": -13.4}}]}]}, "states": {"about": "All of these are r²SCAN+rVV10's, unless a key names another method. An atom's number is its place in the cell, and a bonded neighbour is any atom within about 1.3 times the sum of the covalent radii, which at a saddle can be a mere contact. Energies count from the surface before the step, with any arriving gas far away. An imaginary wavenumber is from DFT's curvature along a direction that the optimiser's model gave, so its size is a lower limit. Stiff vibrations are the harmonic ones above 1300 cm⁻¹, of the atoms around the reacting bonds alone. A slab's gap and edges are those of the whole thin slab at its k-points, surface states and underside included, so they aren't the material's own. Where a molecule has no bound empty level, its LUMO is a state of its box. The dipole is the whole cell's, and is positive where its positive end is on top.", "in_order": [{"state": "the surface before the step", "is": "a minimum", "lengths_Å": {"Si85–N99": 1.7}, "stiff_vibrations_per_cm": [3404], "bonded_neighbours_Å": {"Si85": "F157 1.61, N99 1.70, N94 1.71, N79 1.72", "N99": "H132 1.02, Si85 1.70, Si72 1.72"}, "bader_charges_e": {"Si85": 3.26, "N99": -2.03}, "gap_eV": {"r²SCAN+rVV10": 3.89, "HSE06-D3(BJ)": 4.37}, "band_edges_from_the_vacuum_eV": {"r²SCAN+rVV10": {"highest_filled": -4.42, "lowest_empty": -0.54}, "HSE06-D3(BJ)": {"highest_filled": -5.02, "lowest_empty": -0.65}}, "dipole_e_Å": 0.61, "angles_deg": {"Si85–N99–Si72": 126}}, {"state": "the arriving gas", "is": "a molecule of CH₂F₂", "lengths_Å": {"F161–C158": 1.36}, "stiff_vibrations_per_cm": [1451, 1527, 3032, 3103], "bonded_neighbours_Å": {"C158": "H160 1.09, H159 1.09, F161 1.36, F162 1.36", "F161": "C158 1.36"}, "bader_charges_e": {"C158": 1.25, "F161": -0.67}, "homo_lumo_gap_eV": {"r²SCAN+rVV10": 8.46, "HSE06-D3(BJ)": 9.2}}, {"state": "the adsorbed complex", "is": "a minimum off the path, the lowest that was found with the gas whole, which may lie at another site", "energy_eV": -0.29, "lengths_Å": {"F161–C158": 1.36, "H159–F157": 2.24, "F162–H151": 2.4}, "stiff_vibrations_per_cm": [1454, 1517, 3051, 3148, 3394], "bonded_neighbours_Å": {"H151": "N148 1.01", "F157": "Si85 1.61", "C158": "H159 1.09, H160 1.09, F161 1.36, F162 1.37", "H159": "C158 1.09", "F161": "C158 1.36", "F162": "C158 1.37"}, "bader_charges_e": {"H151": 0.39, "F157": -0.89, "C158": 1.21, "H159": 0.1, "F161": -0.68, "F162": -0.68, "sum over the atoms from the gas": -0.01}, "gap_eV": {"r²SCAN+rVV10": 3.82, "HSE06-D3(BJ)": 4.28}, "dipole_e_Å": 0.78}, {"state": "the path's start", "is": "a minimum", "energy_eV": -0.26, "lengths_Å": {"Si85–F161": 3.83, "N99–C158": 3.97, "F161–C158": 1.37, "Si85–N99": 1.7}}, {"state": "saddle 1", "is": "a saddle", "energy_eV": 3.54, "lengths_Å": {"Si85–F161": 1.79, "N99–C158": 2.26, "F161–C158": 2.42, "Si85–N99": 1.81}, "angles_deg": {"C158–F161–Si85": 82, "N99–Si85–F161": 83, "F161–C158–N99": 61, "Si85–N99–C158": 86}, "imaginary_wavenumber_per_cm": 134, "stiff_vibrations_per_cm": [1464, 3129, 3369, 3400], "bonded_neighbours_Å": {"Si85": "F157 1.65, F161 1.79, N94 1.71, N99 1.81, N79 1.84", "N99": "H132 1.02, Si85 1.81, Si72 1.82", "C158": "H160 1.07, H159 1.08, F162 1.30", "F161": "Si85 1.79"}, "bader_charges_e": {"Si85": 3.28, "N99": -1.74, "C158": 0.77, "F161": -0.86, "sum over the atoms from the gas": -0.41}, "gap_eV": {"r²SCAN+rVV10": 1.29, "HSE06-D3(BJ)": 2.24}, "dipole_e_Å": 0.54}, {"state": "intermediate 1", "is": "a minimum", "energy_eV": 2.6, "lengths_Å": {"Si85–F161": 1.72, "N99–C158": 1.44, "F161–C158": 2.43, "Si85–N99": 2.03}, "other_bonds_since_the_reactants": "Si85–F162 formed"}, {"state": "saddle 2", "is": "a saddle", "energy_eV": 2.98, "lengths_Å": {"Si85–F161": 1.71, "N99–C158": 1.37, "F161–C158": 2.65, "Si85–N99": 2.75}, "angles_deg": {"C158–F161–Si85": 76, "N99–Si85–F161": 78, "F161–C158–N99": 87, "Si85–N99–C158": 77}, "imaginary_wavenumber_per_cm": 168, "stiff_vibrations_per_cm": [1337, 1479, 1527, 1544, 3083, 3168, 3204], "bonded_neighbours_Å": {"Si85": "F157 1.66, F161 1.71, F162 1.99, N94 1.75, N79 1.84, N100 2.38", "N99": "H132 1.03, C158 1.37, Si72 1.74", "C158": "H159 1.08, H160 1.09, N99 1.37, F162 1.47", "F161": "Si85 1.71"}, "bader_charges_e": {"Si85": 3.25, "N99": -1.63, "C158": 0.93, "F161": -0.88, "sum over the atoms from the gas": -0.59}, "gap_eV": {"r²SCAN+rVV10": 3.82, "HSE06-D3(BJ)": 4.36}, "dipole_e_Å": 0.53, "other_bonds_since_the_reactants": "Si85–N100 and Si85–F162 formed"}, {"state": "the path's end", "is": "a minimum", "energy_eV": 1.69, "lengths_Å": {"Si85–F161": 1.72, "N99–C158": 1.4, "F161–C158": 4.51, "Si85–N99": 3.49}, "stiff_vibrations_per_cm": [1348, 1428, 1505, 1538, 3074, 3149, 3345], "bonded_neighbours_Å": {"Si85": "F162 1.61, F157 1.72, F161 1.72, N94 1.82, N100 1.93, N79 2.21", "N99": "H132 1.02, C158 1.40, Si72 1.72", "C158": "H160 1.08, H159 1.09, N99 1.40, N140 1.53", "F161": "Si85 1.72"}, "bader_charges_e": {"Si85": 3.29, "N99": -1.58, "C158": 0.74, "F161": -0.89, "sum over the atoms from the gas": -0.93}, "gap_eV": {"r²SCAN+rVV10": 3.59, "HSE06-D3(BJ)": 4.12}, "dipole_e_Å": 0.49, "other_bonds_since_the_reactants": "Si85–N100, Si85–F162 and N140–C158 formed, and C158–F162 parted"}]}, "structures": {"about": "Positions in Å of the reacting groups and the atoms that hold them, with the vacuum along +z. The minima and saddles are r²SCAN+rVV10's. The slab is periodic in its plane, so two bonded atoms may be printed a cell apart.", "the path's start": "Si72 -1.16 2.40 11.57; N79 1.98 1.40 11.53; Si85 1.56 2.25 12.95; N94 2.19 3.82 13.16; N99 -0.14 2.39 12.96; N100 4.56 2.46 12.93; H132 -0.45 3.11 13.62; N140 -2.27 1.14 14.43; F157 2.09 1.42 14.22; C158 0.49 0.24 16.23; H159 0.43 0.09 15.16; H160 -0.25 -0.34 16.81; F161 0.29 1.56 16.51; F162 1.73 -0.10 16.67", "saddle 1": "Si72 -1.14 2.35 11.58; N79 1.96 1.42 11.60; Si85 1.69 2.24 13.24; N94 2.26 3.83 13.04; N99 -0.11 2.18 13.07; N100 4.73 2.57 12.91; H132 -0.43 2.88 13.75; N140 -2.54 1.17 14.44; F157 2.76 1.20 13.94; C158 -0.04 0.59 14.67; H159 -0.46 -0.08 13.93; H160 -0.57 1.30 15.26; F161 1.30 2.58 14.95; F162 1.00 0.10 15.27", "saddle 2": "Si72 -1.23 2.39 11.57; N79 2.07 1.39 11.67; Si85 2.32 2.08 13.35; N94 2.33 3.79 12.99; N99 -0.41 2.39 13.11; N100 4.60 2.54 12.86; H132 -0.38 3.30 13.60; N140 -2.81 0.92 14.64; F157 3.28 0.91 14.05; C158 -0.30 1.35 13.99; H159 -0.88 0.46 13.77; H160 -0.32 1.66 15.03; F161 1.87 2.51 14.94; F162 1.00 0.69 13.89", "the path's end": "Si72 -1.22 2.41 11.57; N79 2.14 1.43 11.67; Si85 2.80 2.08 13.68; N94 2.34 3.77 13.19; N99 -0.64 2.42 13.18; N100 4.50 2.52 12.89; H132 -0.55 3.34 13.61; N140 -2.29 1.11 14.33; F157 3.59 0.61 14.06; C158 -0.80 1.43 14.16; H159 -0.34 0.48 13.91; H160 -0.45 1.77 15.13; F161 3.42 2.65 15.17; F162 1.49 1.51 14.41"}, "notes_on_the_results": {"doubts": ["By the path's end, Si85–F162 and N140–C158 formed, and C158–F162 parted too. The equation doesn't show that, and the energies include it."]}, "run_times": ["r²SCAN+rVV10 relaxation, with the learned potential PET-MAD choosing the steps, 9 runs (157 to 162 atoms): 33 to 254 s each on 16 vCPUs (AMD EPYC, Intel Xeon).", "r²SCAN+rVV10 single point, with a search for lower electronic states, 14 runs (157 to 162 atoms): 53 to 117 s each on 16 vCPUs (AMD EPYC).", "search for the lowest product with the learned potential PET-MAD and D3(BJ) (162 atoms): 856 s on 16 vCPUs (Intel Xeon).", "search for the step's paths with the learned potential PET-MAD and D3(BJ) (162 atoms): 6,056 s on 16 vCPUs (Intel Xeon).", "starts for a second search with the learned potential PET-MAD and D3(BJ) (162 atoms): 565 s on 8 vCPUs (AMD EPYC).", "searches for saddles and their ends with a learned potential, and not DFT (162 atoms): 273 s on one shared H100.", "r²SCAN+rVV10 relaxation of a molecule in the DFT code, with the learned potential PET-MAD choosing the steps (5 atoms): 29 s on 8 vCPUs (AMD EPYC).", "r²SCAN+rVV10 single point of a molecule in the DFT code, with a search for lower electronic states (5 atoms): 26 s on 8 vCPUs (AMD EPYC).", "r²SCAN+rVV10 search for saddles and their ends in the DFT code, with the learned potential PET-MAD choosing the steps (162 atoms): 1,303 s on 16 vCPUs (AMD EPYC).", "first guesses at the step's saddles with the learned potential PET-MAD and D3(BJ) (162 atoms): 532 s on 16 vCPUs (Intel Xeon).", "relaxations with a learned potential, and not DFT (162 atoms): 69 s on one shared H100.", "checks of the proposed structures with the learned potential PET-MAD and D3(BJ) (162 atoms): 27 s on 8 vCPUs (AMD EPYC).", "rev-vdW-DF2 single point, with a search for lower electronic states, 2 runs (157 to 162 atoms): 33 to 127 s each on 16 vCPUs (AMD EPYC).", "RPBE single point, with a search for lower electronic states, 2 runs (157 to 162 atoms): 29 to 37 s each on 16 vCPUs (AMD EPYC).", "HSE06-D3(BJ) single point, with a search for lower electronic states (162 atoms): 781 s on 16 vCPUs (Intel Xeon).", "ωB97M-V single point, with a search for lower electronic states (162 atoms): 627 s on 16 vCPUs (AMD EPYC).", "rev-vdW-DF2 single point of a molecule in the DFT code, with a search for lower electronic states (5 atoms): 11 s on 8 vCPUs (AMD EPYC).", "RPBE single point of a molecule in the DFT code, with a search for lower electronic states (5 atoms): 7 s on 8 vCPUs (AMD EPYC).", "HSE06-D3(BJ) single point of a molecule in the DFT code, with a search for lower electronic states (5 atoms): 12 s on 8 vCPUs (AMD EPYC).", "ωB97M-V single point of a molecule in the DFT code, with a search for lower electronic states (5 atoms): 35 s on 8 vCPUs (AMD EPYC).", "HSE06-D3(BJ) single point, with a search for lower electronic states (157 atoms): 17 s on one H200.", "ωB97M-V single point, with a search for lower electronic states (157 atoms): 29 s on one H200.", "rev-vdW-DF2 single points on 4 structures in the DFT code, with a search for lower electronic states (162 atoms): 153 s on 16 vCPUs (AMD EPYC).", "RPBE single points on 4 structures in the DFT code, with a search for lower electronic states (162 atoms): 99 s on 16 vCPUs (AMD EPYC).", "HSE06-D3(BJ) single points on 4 structures in the DFT code, with a search for lower electronic states (162 atoms): 80 s on one H100.", "ωB97M-V single points on 4 structures in the DFT code, with a search for lower electronic states (162 atoms): 111 s on one H100.", "r²SCAN+rVV10 force constants by finite differences in the DFT code, 5 runs (157 to 162 atoms): 839 to 1,616 s each on 16 vCPUs (AMD EPYC 9755).", "r²SCAN+rVV10 force constants by finite differences in the DFT code (5 atoms): 101 s on 8 vCPUs (AMD EPYC)."]}